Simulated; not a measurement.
{"formula": "HgGa2Se3S", "space_group": "P1", "property": "spin–orbit splittings at the band edges", "method": {"name": "r²SCAN with spin–orbit coupling", "program": "dft", "known_error": "In our tests on 11 semiconductors with no atom heavier than tellurium, r²SCAN's split-off energies were typically 5% under the measured ones (in Carrier and Wei, arXiv:cond-mat/0403409), while its gaps are usually too narrow, and its spin splittings have had only one test against measurement (Sakano et al., arXiv:1205.3005)."}, "notes": ["The bands, and so the gap, were made self-consistent with spin–orbit coupling, with no atom moved.", "The remaining notes are on the crystal's structure and ground state.", "The gap in r²SCAN+rVV10 is typically 20 to 30% too narrow, by our tests."], "structure": {"cell": {"a": 5.682, "b": 5.729, "c": 6.647, "alpha": 115.34, "beta": 114.49, "gamma": 90.75}, "sites": [["Hg", "1a", 0, 0, 0], ["Ga", "1a", 0.2508, 0.741, 0.4942], ["Ga", "1a", 0.4926, 0.4952, 0.0028], ["Se", "1a", 0.1141, 0.576, 0.7174], ["Se", "1a", 0.5998, 0.1371, 0.7192], ["Se", "1a", 0.8617, 0.8769, 0.2837], ["S", "1a", 0.3974, 0.4049, 0.2683]], "relaxed_in": "r²SCAN+rVV10", "starting_structure": "a calculated one from the Open Quantum Materials Database"}, "values": {"r²SCAN_gap_without_the_coupling_eV": 1.56, "r²SCAN_gap_with_the_coupling_eV": 1.48, "valence_top_at": "Γ", "conduction_bottom_at": "Γ", "valence_split_off_energy_eV": 0.31, "valence_spin_splitting_meV": 0, "valence_spin_splitting_coefficient_α_eV_Å": 0.15, "conduction_spin_splitting_meV": 0, "conduction_spin_splitting_coefficient_α_eV_Å": 0.15}, "ground_state": {"method": "r²SCAN+rVV10", "program": "dft", "energy_above_hull_meV_per_atom": 3, "magnetic_order": "none"}, "notes_on_the_results": {"notes": ["Without the coupling, the valence edge at Γ has three levels within 247 meV. With it, the second pair of levels there lies 117 meV lower than the first, and the third 428 meV lower. That fits one threefold level which the crystal field has split, with a split-off energy of 308 meV, though the levels' orbitals weren't examined.", "Without the coupling, the conduction edge isn't a threefold level that lies clear of the other bands, so it gets no split-off energy.", "Spins at the valence edge: the band's two branches lie within 1 meV of each other. Near Γ they part by 2αk, with a linear coefficient α of 0.15 eV Å roughly along [1 3 1], 0.12 roughly along [1 0 0], and next to nothing at right angles to both. The spins keep mostly to one axis, roughly along [1 0 2]. Their component along it makes up 93% of their squared length, with each direction of k weighted by its splitting squared. But the spin–orbit field that splits the branches keeps less to one axis than the spins do, since they follow it more fully along some axes than along others. The field's share, which is the largest α² over the sum of α² along α's three principal axes, is 61%, and counts as the overall share. Rashba's pattern makes up 49% of the spins' squared length, with the same weights.", "Spins at the conduction edge: the band's two branches lie within 1 meV of each other. Near Γ they part by 2αk, with a linear coefficient α of 0.15 eV Å along [3 2 −1], 0.13 roughly along [0 3 2], and next to nothing at right angles to both. The spins circle round the point at right angles to k, in Rashba's pattern. Their component along any one axis makes up at most 59% of their squared length, with each direction of k weighted by its splitting squared. Rashba's pattern makes up 97% of the spins' squared length, with the same weights."]}, "run_times": {"this_property": ["r²SCAN single point (7 atoms, 4×4×4 k-mesh): 13 s on 4 vCPUs (Intel Xeon).", "r²SCAN single point (7 atoms, 280 k-points): 8 s on 16 vCPUs (AMD EPYC).", "r²SCAN single point with band energies (7 atoms, 4×4×4 k-mesh, bands at 202 k-points): 21 s on 16 vCPUs (Intel Xeon).", "r²SCAN single point with band energies (7 atoms, 4×4×4 k-mesh, bands at 7 k-points): 12 s on 4 vCPUs (Intel Xeon).", "r²SCAN+SOC single point with band energies (7 atoms, 4×4×4 k-mesh, with a search for the band edges over many further k-points): 35 s on 16 vCPUs (Intel Xeon).", "Together these used 19 vCPU-minutes."]}}